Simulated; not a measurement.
{"series": "Core levels after a step on TiN(111), with a full layer of NH in the places of the next N: a precursor of Al binds at N–H and loses Me as CH₄", "what_changes": "the rest of the precursor", "about": "These values are gathered from the members' own records, and the series may have further members that aren't given here. A pair of members is compared in the methods that have both. The methods disagree on it if two put it in opposite orders, each by more than any stated margin, and it's otherwise too close to tell if one is within that margin. Signs are counted likewise. A percentage is null where the mean size is within the margin. Agreement between methods doesn't show that they're right.", "quantities": [{"quantity": "Al 2p3/2 binding energy from the Fermi level, in eV", "methods_and_checks": ["Plane-wave PAW DFT in VASP 6.6.1, as the difference of total energies with and without a core hole, corrected on a surface for the hole's periodic images. Each functional takes the same structure, which r²SCAN+rVV10 in our DFT code relaxed, mostly from a learned potential's proposal. Each element's binding energies are tied to one measured line, so the functionals' agreement on their size shows little, and it's their changes between members that test them. The runs have a frozen core, and on our test molecules r²SCAN's 2p shifts of Al, Si, P and S were on average 6 to 7% larger than all-electron PySCF's, by up to 0.6 eV, and some metals' were off by as large a share or more. A small shift whose initial- and final-state parts nearly cancel can be off by a larger one. A member with unlike atoms of an element gives the sort that its note names. Unless the quantity names an element, that atom can be of another element from one member to the next, as the one that binds comes first. Outside metals each face has its own zero, its vacuum level, so a change of binding energy between faces includes that of their potentials, and spectra wouldn't show it as it stands. Members can differ in their site and coverage, and their own records have the known errors."], "members": [{"member": "AlMe₂(OiPr) monomer", "note": "2p3/2 of Al in C4H10AlO, bonded to O and C, and to 2 N of the surface; its own record has a doubt; its sort is unchecked against measurements. With a hole in every cell the work function is under 2 eV, so the species probably draws too many electrons.", "r²SCAN": 73.43, "RPBE": 73.33, "PBEsol": 73.23}, {"member": "AlMe₃ monomer", "note": "2p3/2 of Al in C2H6Al, bonded to 2 C, and to 2 N of the surface; its sort is unchecked against measurements", "r²SCAN": 73.11, "RPBE": 73.02, "PBEsol": 72.94}], "agreement": {"margin": 0.1, "all methods": {"on_each_member's_sign": {"agree": 2, "disagree": 0}, "on_each_pair's_order": {"agree": 1, "disagree": 0}}, "RPBE against r²SCAN": {"on_each_member's_sign": {"agree": 2, "disagree": 0}, "on_each_pair's_order": {"agree": 1, "disagree": 0}, "mean_difference": -0.095, "mean_absolute_difference_as_percent_of_the_mean_size": 0.1, "mean_absolute_difference_in_changes_between_members_as_percent_of_their_mean_size": 3.1}, "PBEsol against r²SCAN": {"on_each_member's_sign": {"agree": 2, "disagree": 0}, "on_each_pair's_order": {"agree": 1, "disagree": 0}, "mean_difference": -0.185, "mean_absolute_difference_as_percent_of_the_mean_size": 0.3, "mean_absolute_difference_in_changes_between_members_as_percent_of_their_mean_size": 9.4}}}, {"quantity": "C 1s binding energy from the Fermi level, in eV", "methods_and_checks": ["Plane-wave PAW DFT in VASP 6.6.1, as the difference of total energies with and without a core hole, corrected on a surface for the hole's periodic images. Each functional takes the same structure, which r²SCAN+rVV10 in our DFT code relaxed, mostly from a learned potential's proposal. Each element's binding energies are tied to one measured line, so the functionals' agreement on their size shows little, and it's their changes between members that test them. The runs have a frozen core, and on our test molecules r²SCAN's 2p shifts of Al, Si, P and S were on average 6 to 7% larger than all-electron PySCF's, by up to 0.6 eV, and some metals' were off by as large a share or more. A small shift whose initial- and final-state parts nearly cancel can be off by a larger one. A member with unlike atoms of an element gives the sort that its note names. Unless the quantity names an element, that atom can be of another element from one member to the next, as the one that binds comes first. Outside metals each face has its own zero, its vacuum level, so a change of binding energy between faces includes that of their potentials, and spectra wouldn't show it as it stands. Members can differ in their site and coverage, and their own records have the known errors."], "members": [{"member": "AlMe₂(OiPr) monomer", "note": "1s of C in C4H10AlO, bonded to 3 H and Al; its own record has a doubt; its sort is unchecked against measurements. With a hole in every cell the work function is under 2 eV, so the species probably draws too many electrons.", "r²SCAN": 284.26, "RPBE": 284.19, "PBEsol": 284.24}, {"member": "AlMe₃ monomer", "note": "1s of C in C2H6Al, bonded to 3 H and Al; its own record has a doubt; its sort is unchecked against measurements. With a hole in every cell the work function is under 2 eV, so the species probably draws too many electrons.", "r²SCAN": 283.97, "RPBE": 283.94, "PBEsol": 283.97}], "agreement": {"margin": 0.1, "all methods": {"on_each_member's_sign": {"agree": 2, "disagree": 0}, "on_each_pair's_order": {"agree": 1, "disagree": 0}}, "RPBE against r²SCAN": {"on_each_member's_sign": {"agree": 2, "disagree": 0}, "on_each_pair's_order": {"agree": 1, "disagree": 0}, "mean_difference": -0.05, "mean_absolute_difference_as_percent_of_the_mean_size": 0.0, "mean_absolute_difference_in_changes_between_members_as_percent_of_their_mean_size": 13.8}, "PBEsol against r²SCAN": {"on_each_member's_sign": {"agree": 2, "disagree": 0}, "on_each_pair's_order": {"agree": 1, "disagree": 0}, "mean_difference": -0.01, "mean_absolute_difference_as_percent_of_the_mean_size": 0.0, "mean_absolute_difference_in_changes_between_members_as_percent_of_their_mean_size": 6.9}}}, {"quantity": "shift from the substrate's own line, of a surface atom that the species has changed, in eV", "methods_and_checks": ["Plane-wave PAW DFT in VASP 6.6.1, as the difference of total energies with and without a core hole, corrected on a surface for the hole's periodic images. Each functional takes the same structure, which r²SCAN+rVV10 in our DFT code relaxed, mostly from a learned potential's proposal. Each element's binding energies are tied to one measured line, so the functionals' agreement on their size shows little, and it's their changes between members that test them. The runs have a frozen core, and on our test molecules r²SCAN's 2p shifts of Al, Si, P and S were on average 6 to 7% larger than all-electron PySCF's, by up to 0.6 eV, and some metals' were off by as large a share or more. A small shift whose initial- and final-state parts nearly cancel can be off by a larger one. A member with unlike atoms of an element gives the sort that its note names. Unless the quantity names an element, that atom can be of another element from one member to the next, as the one that binds comes first. Outside metals each face has its own zero, its vacuum level, so a change of binding energy between faces includes that of their potentials, and spectra wouldn't show it as it stands. Members can differ in their site and coverage, and their own records have the known errors."], "members": [{"member": "AlMe₂(OiPr) monomer", "note": "1s of surface N bonded to 3 Ti, and to Al of the species; its sort is unchecked against measurements", "r²SCAN": -1.31, "RPBE": -1.32, "PBEsol": -1.33}, {"member": "AlMe₃ monomer", "note": "1s of surface N bonded to 3 Ti, and to Al of the species; its sort is unchecked against measurements", "r²SCAN": -1.3, "RPBE": -1.32, "PBEsol": -1.32}], "agreement": {"margin": 0.1, "all methods": {"on_each_member's_sign": {"agree": 2, "disagree": 0}, "on_each_pair's_order": {"agree": 0, "disagree": 0, "too_close_to_tell": 1}}, "RPBE against r²SCAN": {"on_each_member's_sign": {"agree": 2, "disagree": 0}, "on_each_pair's_order": {"agree": 0, "disagree": 0, "too_close_to_tell": 1}, "mean_difference": -0.015, "mean_absolute_difference_as_percent_of_the_mean_size": 1.1, "mean_absolute_difference_in_changes_between_members_as_percent_of_their_mean_size": null}, "PBEsol against r²SCAN": {"on_each_member's_sign": {"agree": 2, "disagree": 0}, "on_each_pair's_order": {"agree": 0, "disagree": 0, "too_close_to_tell": 1}, "mean_difference": -0.02, "mean_absolute_difference_as_percent_of_the_mean_size": 1.5, "mean_absolute_difference_in_changes_between_members_as_percent_of_their_mean_size": null}}}]}